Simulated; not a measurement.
{"formula": "Sc2Zr", "space_group": "C2/m", "property": "orbital make-up of the electronic states", "method": {"name": "r²SCAN, with Löwdin's projections of the states", "program": "our DFT code", "known_error": "In our tests on 61 crystals, our DFT code and VASP agreed within 0.05 eV on a centre and 1 point on a share nine times in ten, but another choice of orbitals often changes a share by 10 to 60% of itself, and typically moves a centre by 0.1 eV, or by 0.3 for an early metal's d and 0.7 for a metal's p."}, "notes": ["Our DFT code projects the states on free atoms' orbitals, made orthogonal by Löwdin's method, and our own script averages over energy, so counts and shares are approximate.", "A shell's centre is the mean energy of the middle 80% of its filled states, over all its element's atoms, and its marks are the means around their 10% and 90% points. Its count includes its share of the bonds, so a formally empty shell has one too.", "Energies are from the Fermi level, and states are counted down to −17 eV. A shell may have gaps between its marks, so its centre is a mean and needn't be a level. Weight in a distant band can pull a mark far out, and the centre too.", "Densities of states are of both spins, and are converged to about 5%, except beside narrow peaks and in dips. Those at the Fermi level are averaged over about 0.1 eV, so beside a steep edge they take in its tail.", "The rest of the states lies in shells that aren't named, such as most elements' outer s, or in no orbital, as between the atoms. Most metals' empty p shells aren't projected on, so their neighbours' counts and shares take in part of that weight.", "The d shell of Sc is wide enough to take in part of the neighbours' states, so its weight in the filled states and at the Fermi level can be too high."], "caution": "The crystal's structure or ground state is in some doubt; see the notes after the results.", "values": {"filled_shells": {"Sc 3d": {"electrons_per_atom": 1.8, "centre_eV": -0.96, "lower_mark_eV": -2.1, "upper_mark_eV": -0.2}, "Zr 4d": {"electrons_per_atom": 3.2, "centre_eV": -1.06, "lower_mark_eV": -2.2, "upper_mark_eV": -0.3}}, "states_at_the_fermi_level_per_eV_per_atom": 0.81, "mean_states_per_eV_per_atom_in_ranges_from_the_fermi_level": {"−1.5 to 0 eV": 1.32, "−0.3 to 0 eV": 1.23, "0 to 0.3 eV": 0.8, "0 to 1.5 eV": 1.44}, "shares_at_the_fermi_level_percent": {"Sc 3d": 57, "Zr 4d": 30, "the rest": 13}, "states_at_the_fermi_level_per_eV_per_atom_of_its_element": {"Sc 3d": 0.69, "Zr 4d": 0.73}}, "structure": {"cell": {"a": 11.899, "b": 3.29, "c": 7.644, "beta": 103.48}, "sites": [["Sc", "4i", 0.134, 0, 0.0297], ["Sc", "4i", 0.1922, 0, 0.6378], ["Zr", "4i", 0.4783, 0, 0.6921]], "relaxed_in": "r²SCAN", "starting_structure": "a calculated one from the Materials Project"}, "ground_state": {"method": "r²SCAN", "program": "our DFT code", "energy_above_hull_meV_per_atom": 5, "magnetic_order": "ferromagnetic", "kind_of_order_is_decided_in_this_method": false}, "notes_on_the_results": {"notes": ["Within 1.5 eV of the Fermi level the density of states, per eV and atom and averaged over about 0.1 eV, is highest (2.21) at the upper end of that range. Within 1.5 eV of the Fermi level it is lowest (0.75) at +0.10 eV.", "The remaining notes are on the crystal's structure and ground state.", "The magnetic order is undecided, since the lowest states are too close to rank with confidence. DFT often gives a metal weak moments that the real one lacks, so this one's may not be real."]}, "run_times": {"this_property": ["Our DFT code, r²SCAN single point with density of states (6 atoms, 605 k-points, 3,969-point k-mesh for the density of states, spin-polarised): 72 s on 16 vCPUs (AMD EPYC)."]}}